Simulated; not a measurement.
{"material": "amorphous Hf₄₈Ba₄₀Ti₁₂ oxide", "nominal_atomic_percent": {"Ba": 15.38, "Hf": 18.46, "O": 61.54, "Ti": 4.62}, "how_its_cells_were_made": "The learned potential PET-MAD-S 1.6 cooled 6 melts of about 100 atoms (starting temperature 4400 to 4500 K) at 97 to 99 K/ps, with its pressure corrected to DFT's, to 45% of their starting temperature, and then to 300 K in a few ps. VASP, in r²SCAN+rVV10 without spin, then relaxed each glass's atoms and volume at 0 K. Springs kept the hot anions from pairing. So fast a quench leaves more disorder than a real glass has, and the composition may really crystallise or unmix.", "cell": "Number 2 of 6. One cell's values scatter about the glass's.", "atoms_in_the_cell": {"Ba": 16, "Hf": 19, "O": 62, "Ti": 4}, "structure": {"method": "A learned potential's quench, last relaxed in r²SCAN+rVV10 by our DFT code.", "cubic_cell_side_angstrom": 11.705, "positions_angstrom": {"Ba": [[8.54, 8.71, 11.43], [1.73, 8.55, 6.49], [9.0, 4.66, 0.64], [11.48, 8.0, 1.74], [1.82, 11.1, 3.08], [8.4, 1.17, 2.57], [5.22, 3.08, 6.85], [9.28, 6.27, 8.2], [4.83, 10.82, 5.68], [5.28, 10.48, 0.77], [2.77, 8.13, 10.68], [7.41, 0.89, 10.01], [10.94, 11.34, 5.09], [10.52, 3.9, 4.62], [11.1, 10.71, 8.98], [5.04, 6.74, 6.06]], "Hf": [[2.96, 3.94, 10.12], [1.04, 5.2, 7.25], [8.37, 9.31, 6.76], [10.56, 7.73, 5.02], [8.17, 0.87, 6.51], [2.76, 4.95, 1.36], [6.03, 8.98, 8.79], [2.89, 11.15, 8.78], [5.94, 5.41, 9.53], [5.99, 6.33, 0.99], [1.49, 1.79, 7.69], [3.49, 7.89, 2.57], [2.44, 2.98, 4.34], [7.94, 6.98, 3.8], [4.95, 1.33, 2.85], [11.68, 5.34, 10.59], [2.57, 1.06, 11.51], [0.41, 2.81, 1.73], [5.51, 3.16, 0.31]], "O": [[0.32, 6.24, 8.78], [1.47, 3.69, 8.81], [1.6, 0.96, 9.66], [0.7, 0.93, 0.76], [4.39, 5.88, 2.47], [8.78, 11.13, 7.74], [3.43, 11.1, 10.71], [7.72, 6.91, 1.79], [10.67, 11.23, 2.45], [0.86, 1.89, 3.58], [4.09, 2.28, 10.75], [5.93, 11.38, 3.37], [1.54, 3.26, 6.12], [6.19, 2.66, 3.82], [10.25, 4.0, 9.94], [8.13, 8.55, 8.65], [9.28, 1.68, 5.07], [6.52, 4.4, 1.64], [3.51, 0.6, 1.56], [10.22, 2.87, 2.16], [2.6, 9.33, 1.58], [10.44, 6.71, 11.17], [4.29, 4.48, 8.83], [5.07, 7.32, 9.25], [6.63, 5.5, 4.27], [1.68, 9.59, 8.93], [8.09, 10.79, 5.2], [1.65, 4.16, 2.88], [4.19, 3.27, 2.13], [6.55, 10.13, 10.29], [8.45, 2.33, 7.99], [6.19, 1.46, 1.06], [6.46, 8.46, 3.82], [2.01, 6.74, 1.82], [4.08, 4.22, 4.72], [4.38, 10.0, 8.17], [6.83, 5.35, 7.86], [2.11, 3.11, 0.32], [11.67, 6.34, 5.93], [6.28, 0.91, 6.69], [0.01, 4.58, 0.77], [11.1, 9.89, 11.6], [9.09, 8.8, 3.71], [4.89, 7.99, 1.02], [7.02, 6.39, 10.98], [2.05, 5.55, 10.99], [1.37, 11.57, 6.99], [0.25, 8.87, 4.21], [11.15, 1.53, 8.05], [3.43, 1.3, 7.78], [3.56, 1.31, 4.35], [3.47, 8.6, 4.41], [10.66, 4.16, 7.18], [9.42, 0.52, 11.6], [2.63, 6.2, 6.91], [6.7, 3.61, 10.51], [10.45, 9.09, 6.6], [4.46, 4.99, 11.59], [9.86, 6.28, 3.65], [7.76, 10.22, 1.77], [6.37, 9.02, 6.78], [8.56, 7.38, 5.85]], "Ti": [[5.46, 4.3, 3.43], [7.52, 9.89, 3.49], [10.12, 2.96, 8.38], [10.84, 11.48, 0.7]]}}, "density": {"method": "The volume that VASP's r²SCAN+rVV10 gave after the learned potential's quench.", "known_error": "It was 4% from the measured density (root mean square) in 45 oxide glasses and dense films.", "g_per_cm3": 7.01}, "thermal_conductivity": {"method": "Calculated by the harmonic theory of Allen and Feldman, in r²SCAN+rVV10 without spin, by our plane-wave PAW DFT code. That relaxed the cell's atoms again at its volume, to 0.003 eV/Å, and found its force constants by perturbation theory, at 500 eV and Γ. They were interpolated to 4×4×4 wavevectors, with the long-ranged forces of the Born charges. A mode's diffusivity sums its couplings to the others by the heat flux, and we gave that sum's delta function a Gaussian's standard deviation of 0.88 meV, which is four spacings of the lower half of the modes. The modes have Bose–Einstein statistics, and the structure is frozen at every temperature. Anharmonicity, the long free paths of sound waves, any electrons' heat and a film's interfaces are left out.", "known_error": "It usually reads low, and it failed its check on films. For about 55 bulk oxide glasses at room temperature, it gave a median 0.8 of the measured value, and 0.65 to 1.1 for eight in ten. About a quarter of those were measured as diffusivities, which we multiplied by our own heat capacities. For 19 oxide and nitride films the median was 0.8 too, but that range was 0.5 to 1.6, and it predicted the changes between one laboratory's films no better than assuming none. In–Zn and In–Ga–Zn oxides read 0.45 to 0.75, and no oxide of Hf or Zr could be checked. Other temperatures are nearly unchecked, and the cold values can be much lower still, as Si₃N₄'s was at 100 K.", "cautions": ["Some of these results are doubtful; see the notes after them."], "at_300_k_w_per_m_k": 0.564, "along_x_y_and_z_at_300_k_w_per_m_k": [0.566, 0.584, 0.542], "by_temperature_w_per_m_k": {"100 K": 0.334, "150 K": 0.421, "200 K": 0.485, "250 K": 0.531, "300 K": 0.564, "400 K": 0.605, "500 K": 0.627, "600 K": 0.641}, "notes_on_the_results": {"cautions": ["In this cell, some interpolated modes away from Γ are imaginary, and are left out."]}}, "dielectric_response": {"method": "Perturbation theory in r²SCAN+rVV10 by our DFT code, on a shifted 2×2×2 mesh, with the ions' part from the harmonic modes at Γ. One soft mode can dominate that part in a cell.", "known_error": "These weren't themselves checked against measurements. In 356 oxide cells both constants were a median 2% above those of a method in VASP, whose static constant erred by about 25% against measured oxides. That one was 1.6 to 1.8 times too high for five of nine films with much La or Zr, and only 0.4 to 0.6 of the four highest measured constants, those of Nb₂O₅, SrTa₂O₆, LaLuO₃ and a bismuth borate.", "electronic_dielectric_constant": 3.81, "static_dielectric_constant": 17.0, "mean_born_charges_e": {"Ba": 2.81, "Hf": 4.51, "O": -2.37, "Ti": 4.01}}, "run_times": ["r²SCAN+rVV10 relaxation, perturbation theory with a field and Allen–Feldman sums in our DFT code (101 atoms): 874 s on 16 vCPUs (AMD EPYC)."]}